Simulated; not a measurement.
{"formula": "NbFeB", "space_group": "Pmma", "property": "relaxed structure and formation energy", "method": {"name": "r²SCAN", "program": "dft", "known_error": "On magnetic metals in our tests, it missed measured formation enthalpies by 0.08 eV per atom and volumes by 2% on average. Its competing phases and elements may have used any of our builds. Put on one zero, their energies agreed within 0.13 meV per atom in nine of ten, but about one magnetic run in fifty ended in another state."}, "notes": ["A learned potential took the relaxation's first steps, and DFT finished it. No distortion of lower symmetry was looked for, except any that an order of spins or orbitals brings, so the crystal may be unstable against one.", "The hull is built from a list of measured and predicted phases of these elements, in the same method. Most of those were relaxed by a learned potential and then loosely by DFT, which in a few left the potential's cell as it was.", "In our tests the cohesive energies of 22 transition metals missed by 0.4 eV per atom on average, and a compound carries its elements' errors in proportion.", "The states at the Fermi level are averaged over about 0.1 eV.", "A label such as Nb1 counts that element's sites, in the structure's order.", "The formation energy is relative to bcc Nb, ferromagnetic bcc Fe and α-rhombohedral B.", "r²SCAN puts the magnetic metals Cr, Fe and Co too low in energy beside many of their compounds, so one that has been made can seem unstable, most of all where that element is among its competing phases. In our tests, the formation energies of CoSb, Co₂P, Zr₂Co, HfCo₂, FeGe, FeSi and Cr₃Si lay about 0.1 to 0.2 eV per atom above measured ones, but those of Pt's alloys with Cr or Fe (CrPt₃, FePt, FePt₃ and Fe₃Pt) lay about as far below.", "A non-collinear magnetic order, of which none was calculated, may be lower.", "r²SCAN can give a metal moments that are too large, or that the real one lacks, and can choose the wrong order."], "caution": "Some of these results are doubtful; see the notes after them.", "structure": {"cell": {"a": 10.436, "b": 3.182, "c": 6.045}, "sites": [["Nb", "2e", 0.25, 0, 0.1423], ["Nb", "4i", 0.0458, 0, 0.76], ["Fe", "2f", 0.25, 0.5, 0.7914], ["Fe", "4j", 0.1271, 0.5, 0.426], ["B", "2e", 0.25, 0, 0.5492], ["B", "4j", 0.0853, 0.5, 0.0483]], "relaxed_in": "r²SCAN", "before_relaxation": {"source": "a calculated one from the Alexandria database", "space_group": "Pmma", "cell": {"a": 10.444, "b": 3.182, "c": 6.04}, "sites": [["Nb", "2e", 0.25, 0, 0.1406], ["Nb", "4i", 0.0448, 0, 0.7596], ["Fe", "2f", 0.25, 0.5, 0.7886], ["Fe", "4j", 0.1291, 0.5, 0.4267], ["B", "2e", 0.25, 0, 0.5486], ["B", "4j", 0.0853, 0.5, 0.0483]]}}, "values": {"formation_energy_eV_per_atom": -0.487, "energy_above_hull_meV_per_atom": 80, "cohesive_energy_eV_per_atom": 6.25, "band_gap_eV": 0.0, "states_at_fermi_level_per_eV_per_atom": 0.45, "unenhanced_sommerfeld_coefficient_mJ_per_K2_per_mol_of_atoms": 1.06, "density_g_per_cm3": 7.92, "volume_Å3_per_atom": 11.15, "magnetic_order": "antiferromagnetic", "kind_of_order_is_decided_in_this_method": false, "net_moment_μB_per_formula_unit": 0.0, "dimensions_of_bonding": 3, "is_polar": false, "nearest_neighbours_Å": {"B–B": 1.87, "Fe–B": 2.16, "Nb–B": 2.4}, "neighbours": {"Nb1": "5 B (4 at 2.41 and 1 at 2.46 Å), 6 Fe (2 at 2.65 and 4 at 2.67 Å) and 6 Nb (4 at 3.14 and 2 at 3.18 Å)", "Nb2": "5 B (4 at 2.40 and 1 at 2.48 Å), 6 Fe (2 at 2.66, 2 at 2.67 and 2 at 2.71 Å) and 6 Nb at 3.05 to 3.29 Å", "Fe1": "4 B (2 at 2.16 and 2 at 2.32 Å), 2 Fe at 2.55 Å and 6 Nb (2 at 2.65 and 4 at 2.67 Å) [FeB₄ tetrahedron, angles 95 to 117°]", "Fe2": "3 B (2 at 2.18 and 1 at 2.32 Å), 3 Fe (1 at 2.55, 1 at 2.57 and 1 at 2.80 Å) and 6 Nb (2 at 2.66, 2 at 2.67 and 2 at 2.71 Å)", "B1": "6 Fe (2 at 2.16 and 4 at 2.18 Å) and 3 Nb (1 at 2.46 and 2 at 2.48 Å) [BFe₆Nb₃ tricapped trigonal prism]", "B2": "1 B at 1.87 Å, 2 Fe at 2.32 Å and 6 Nb (4 at 2.40 and 2 at 2.41 Å)"}, "lowest_mixture_of_other_formulas": [{"formula": "NbB", "space_group": "Cmcm", "share_of_atoms": 0.667, "formation_energy_eV_per_atom": -0.851, "structure_is_from": "the Materials Project"}, {"formula": "Fe", "share_of_atoms": 0.333}], "energy_above_that_mixture_meV_per_atom": 80}, "measured": ["Measured on NbFeB (P-62m): volume 11.22 Å³/atom (diffraction)."], "notes_on_the_results": {"notes": ["Another structure of this formula, one built by analogy in space group Cmcm, lies 27 meV per atom below the crystal. That structure has a formation energy of −0.514 eV per atom and 11.6 Å³ per atom, and is listed with 6 atoms in its primitive cell. On its own mesh of k-points, that structure's gap is zero in r²SCAN.", "Another structure of this formula, one from the Materials Project in space group P-62m, lies 18 meV per atom below the crystal.", "The magnetic order is undecided, since the lowest states are too close to rank with confidence.", "In its magnetic order, a distortion shifts atoms by up to 0.02 Å, which is averaged out in the structure that is given."]}, "run_times": {"relaxation_and_ground_state": ["The learned potential PET-OMat, first guess at the structure, which DFT may not use (18 atoms): 6 s on 4 vCPUs (AMD EPYC).", "r²SCAN single point, 3 runs (18 atoms): from 17 s to 32 s (both of those: 48 k-points, spin-polarised) on 4 vCPUs (Intel Xeon), summing to 76 s.", "r²SCAN single point, 43 runs (spin-polarised): from 9 s (18 atoms, 216 k-points, light settings) to 74 s (36 atoms, 120 k-points, light settings) on 16 vCPUs, summing to 21 min.", "r²SCAN relaxation, 10 runs (spin-polarised): from 32 s (18 atoms, 180 k-points, 6 steps) to 93 s (36 atoms, 108 k-points, 7 steps) on 16 vCPUs, summing to 8.3 min.", "r²SCAN single point with band energies (18 atoms, 432 k-points, bands at 335 k-points, spin-polarised): 2.2 min on 16 vCPUs (Intel Xeon).", "Together these used 8.4 vCPU-hours."]}}